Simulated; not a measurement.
{"material": "Ag(001) on NbO(110) (niobium monoxide structure)", "family": "metal films on metallic oxides", "design": {"metal": "Ag(001)", "substrate": "NbO(110)"}, "interface": "Ag(001) on NbO(110) (niobium monoxide structure)", "metal_structure": "fcc", "model": "A clean film on a clean face, at 0 K. It is strained to a common cell with at least six of its atoms to a layer, and never to a smaller one or a multiple of that, even where the two lattices match, so it usually meets the face at many different sites. The work of adhesion is the work to part them, or twice the metal's surface energy if that is less. The contact angle follows from it by the Young–Dupré equation.", "method": "r²SCAN+rVV10 with PAW at 450 eV, in the DFT code. The learned potential PET-MAD searched for the face's reconstruction and the film's placing, and DFT relaxed the lowest that it found, with the ceramic's lower half held and the film's outer layers rigid. There is no dipole correction. Each material's crystal and surface energy, and an insulator's band edges, were calculated once beforehand, and aren't among this design's timed runs.", "check_against_measurements": {"summary": "No measurement of wetting was found for these crystals, so the values are unchecked. On insulating oxides and halides, the same method's changes were 0.73 J/m² off, against 0.84 for predicting none.", "properties": {}}, "caution": "Some of these results are doubtful; see the notes after them.", "work_of_adhesion_J_per_m2": 2.11, "work_to_part_J_per_m2": 2.11, "work_to_part_before_sides_relax_J_per_m2": 2.18, "work_to_part_by_PET_MAD_J_per_m2": 1.64, "given_back_as_sides_relax_J_per_m2": {"film": 0.05, "ceramic": 0.02}, "contact_angle_degrees": 51, "metal_surface_energy_J_per_m2": 1.29, "ceramic_surface_energy_mean_of_both_faces_J_per_m2": 2.82, "first_layer_above_highest_ceramic_atom_angstrom": 2.09, "first_layer_to_nearest_ceramic_atom": {"Ag–Nb": {"least_angstrom": 2.78, "mean_angstrom": 2.89, "film_atoms": 6, "film_atoms_near_the_least": 6, "near_means_within_angstrom": 0.35}, "Ag–O": {"least_angstrom": 2.56, "mean_angstrom": 2.86, "film_atoms": 6, "film_atoms_near_the_least": 2, "near_means_within_angstrom": 0.35}}, "in_the_top_angstrom_of_a_cell_of_the_bare_face": "1 Nb and 1 O", "area_angstrom2": 50.1, "film_principal_strains": [0.0327, -0.0264], "angle_as_laid_between_film_shortest_in_plane_bond_and_face_shortest_repeat_degrees": 0.0, "k_mesh": [4, 3, 1], "crystals": ["NbO is indexed in Pm-3m, with a = 4.208 Å, as DFT relaxed it. It started from the Crystallography Open Database's entry 1010410, which PET-MAD relaxed first."], "structure_relaxed_by_PET_MAD": {"cell_angstrom": [[-5.952, 0.0, 0.0], [0.0, -8.417, 0.0], [0.0, 0.0, 26.617]], "elements": ["Nb", "Nb", "Nb", "Nb", "O", "O", "O", "O", "Nb", "Nb", "O", "O", "Nb", "Nb", "Nb", "Nb", "O", "O", "O", "O", "Nb", "Nb", "O", "O", "Nb", "Nb", "Nb", "Nb", "O", "O", "O", "O", "Nb", "Nb", "O", "O", "Ag", "Ag", "Ag", "Ag", "Ag", "Ag", "Ag", "Ag", "Ag", "Ag", "Ag", "Ag", "Ag", "Ag", "Ag", "Ag", "Ag", "Ag", "Ag", "Ag", "Ag", "Ag", "Ag", "Ag"], "positions_angstrom": [[-4.476, -2.105, 5.609], [-4.476, -6.314, 5.609], [-1.476, -2.103, 5.612], [-1.476, -6.312, 5.612], [-1.502, -4.209, 5.503], [-1.502, -0.0, 5.503], [-4.45, -4.209, 5.5], [-4.45, -0.001, 5.5], [-2.976, -4.21, 6.93], [-2.976, -0.001, 6.93], [-5.951, -2.105, 7.029], [-5.951, -6.314, 7.029], [-1.488, -2.104, 8.488], [-1.488, -6.313, 8.488], [-4.464, -2.104, 8.488], [-4.464, -6.313, 8.488], [-4.464, -4.208, 8.488], [-4.464, 0.0, 8.488], [-1.488, -4.208, 8.488], [-1.488, 0.0, 8.488], [0.002, -4.096, 9.996], [0.002, -0.12, 9.994], [-2.976, -2.105, 9.971], [-2.977, -6.31, 9.948], [-4.492, -2.105, 11.533], [-4.41, -6.312, 11.564], [-1.458, -2.104, 11.527], [-1.534, -6.31, 11.556], [-1.485, -4.194, 11.482], [-1.48, -8.426, 11.475], [-4.471, -4.196, 11.495], [-4.472, -8.429, 11.485], [-2.97, -4.521, 12.908], [-2.969, 0.291, 12.891], [-0.002, -2.099, 12.815], [0.0, -6.312, 12.706], [-4.428, -6.368, 14.819], [-4.485, -3.543, 15.034], [-4.475, -9.212, 14.986], [-7.46, -6.365, 14.824], [-7.402, -3.54, 15.032], [-7.413, -9.208, 14.992], [-5.94, -7.751, 16.955], [-5.943, -5.0, 16.979], [-5.943, -2.155, 17.067], [-2.967, -7.767, 16.955], [-2.967, -4.989, 16.973], [-2.967, -2.162, 17.043], [-4.454, -6.374, 19.079], [-4.454, -3.569, 19.079], [-4.454, -9.18, 19.079], [-7.43, -6.374, 19.079], [-7.43, -3.569, 19.079], [-7.43, -9.18, 19.079], [-5.942, -7.777, 21.117], [-5.942, -4.972, 21.117], [-5.942, -2.166, 21.117], [-2.967, -7.777, 21.117], [-2.967, -4.972, 21.117], [-2.967, -2.166, 21.117]]}, "structure_relaxed_by_DFT": {"cell_angstrom": [[-5.952, 0.0, 0.0], [0.0, -8.417, 0.0], [0.0, 0.0, 26.617]], "elements": ["Nb", "Nb", "Nb", "Nb", "O", "O", "O", "O", "Nb", "Nb", "O", "O", "Nb", "Nb", "Nb", "Nb", "O", "O", "O", "O", "Nb", "Nb", "O", "O", "Nb", "Nb", "Nb", "Nb", "O", "O", "O", "O", "Nb", "Nb", "O", "O", "Ag", "Ag", "Ag", "Ag", "Ag", "Ag", "Ag", "Ag", "Ag", "Ag", "Ag", "Ag", "Ag", "Ag", "Ag", "Ag", "Ag", "Ag", "Ag", "Ag", "Ag", "Ag", "Ag", "Ag"], "positions_angstrom": [[-4.476, -2.105, 5.609], [-4.476, -6.314, 5.609], [-1.476, -2.103, 5.612], [-1.476, -6.312, 5.612], [-1.502, -4.209, 5.503], [-1.502, -0.0, 5.503], [-4.45, -4.209, 5.5], [-4.45, -0.001, 5.5], [-2.976, -4.21, 6.93], [-2.976, -0.001, 6.93], [-5.951, -2.105, 7.029], [-5.951, -6.314, 7.029], [-1.488, -2.104, 8.488], [-1.488, -6.313, 8.488], [-4.464, -2.104, 8.488], [-4.464, -6.313, 8.488], [-4.464, -4.208, 8.488], [-4.464, 0.0, 8.488], [-1.488, -4.208, 8.488], [-1.488, 0.0, 8.488], [0.0, -4.192, 9.954], [0.0, -0.02, 9.954], [-2.976, -2.106, 9.974], [-2.975, -6.313, 9.94], [-4.428, -2.106, 11.582], [-4.433, -6.314, 11.515], [-1.522, -2.106, 11.582], [-1.517, -6.314, 11.515], [-1.461, -4.208, 11.463], [-1.461, -8.42, 11.462], [-4.49, -4.208, 11.463], [-4.489, -8.42, 11.462], [-2.975, -4.306, 12.83], [-2.975, 0.09, 12.829], [0.001, -2.106, 12.761], [0.001, -6.314, 12.703], [-4.392, -6.354, 14.732], [-4.492, -3.528, 15.026], [-4.488, -9.194, 15.003], [-7.508, -6.354, 14.733], [-7.404, -3.528, 15.024], [-7.408, -9.194, 15.001], [-5.948, -7.73, 16.904], [-5.948, -4.993, 16.919], [-5.948, -2.147, 17.039], [-2.972, -7.741, 16.916], [-2.972, -4.982, 16.927], [-2.971, -2.149, 17.005], [-4.46, -6.361, 18.99], [-4.46, -3.555, 18.99], [-4.46, -9.166, 18.99], [-7.435, -6.361, 18.99], [-7.435, -3.555, 18.99], [-7.435, -9.166, 18.99], [-5.948, -7.764, 21.027], [-5.948, -4.958, 21.027], [-5.948, -2.152, 21.027], [-2.972, -7.764, 21.027], [-2.972, -4.958, 21.027], [-2.972, -2.152, 21.027]]}, "notes_on_the_results": {"known_limit": "There is no Hubbard U, and no spin unless the metal is a magnet, so the oxide's metal ions at the cut face may be poorly described. "}, "run_times": ["search of a film's placings with PET-MAD (60 atoms): 58 s on 16 vCPUs (AMD EPYC).", "r²SCAN+rVV10 relaxation of a slab, 5 runs (24 to 60 atoms): 24 to 271 s each on 16 vCPUs (AMD EPYC, Intel Xeon)."]}